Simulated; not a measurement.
{"formula": "Mg2Ni2AuZn5", "space_group": "P4/mbm", "property": "electric field gradients and quadrupole couplings", "method": {"name": "r²SCAN", "program": "our DFT code", "known_error": "These runs use's own PAW data, which differ from the ground state's."}, "notes": ["The gradients are for atoms at rest. Vzz is the tensor's principal value of largest size. A coupling is the size of eQVzz/h, for the isotope's tabulated quadrupole moment Q (Stone, IAEA, INDC(NDS)-0833, 2021). A site's number counts its element's sites in the structure's order.", "Spin–orbit coupling is left out, which can move the gradients at and beside Au. In our tests it moved some heavy elements' by next to nothing, and Bi's in Bi₂Se₃ by over half."], "caution": "Some of these results are doubtful; see the notes after them.", "values": {"sites": {"Mg": {"Vzz_1e21_V_per_m2": -2.49, "asymmetry": 0.2, "isotope": "25Mg", "quadrupole_coupling_size_MHz": 12.0, "highest_NQR_line_MHz": 3.56}, "Ni": {"Vzz_1e21_V_per_m2": 0.85, "asymmetry": 0.97, "isotope": "61Ni", "quadrupole_coupling_size_MHz": 3.33, "highest_NQR_line_MHz": 1.91}, "Au": {"Vzz_1e21_V_per_m2": -3.4, "asymmetry": 0.0, "Vzz_axis": "along c", "isotope": "197Au", "quadrupole_coupling_size_MHz": 44.9, "highest_NQR_line_MHz": 22.5}, "Zn1": {"Vzz_1e21_V_per_m2": 6.8, "asymmetry": 0.83, "isotope": "67Zn", "quadrupole_coupling_size_MHz": 20.1, "highest_NQR_line_MHz": 5.45}, "Zn2": {"Vzz_1e21_V_per_m2": 4.24, "asymmetry": 0.24, "isotope": "67Zn", "quadrupole_coupling_size_MHz": 12.5, "highest_NQR_line_MHz": 3.71}}}, "structure": {"cell": {"a": 8.732, "c": 3.848}, "sites": [["Mg", "4g", 0.1752, 0.6752, 0], ["Ni", "4g", 0.3833, 0.8833, 0], ["Au", "2a", 0, 0, 0], ["Zn", "2c", 0, 0.5, 0.5], ["Zn", "8j", 0.073, 0.2076, 0.5]], "relaxed_in": "r²SCAN", "starting_structure": "a calculated one from the Alexandria database"}, "ground_state": {"method": "r²SCAN", "program": "our DFT code", "energy_above_hull_meV_per_atom": 97, "magnetic_order": "none"}, "notes_on_the_results": {"notes": ["At Au, a coarser mesh of k-points changes the gradient by 10%.", "By Löwdin's projections in our DFT code, Au's d orbitals hold 9.76 electrons, and dxy + dx²−y² − (dxz + dyz)/2 − dz² is +0.03, with z along the axis of Vzz. These counts move charge from anions to cations, so they compare only between sites with like neighbours, and to about 0.03 electron. A positive imbalance makes Vzz more positive, but uneven p orbitals, which aren't counted, often outweigh it.", "The gradient at Au is less sure than the known error says. Those of linear gold(I) were 11 to 38% too small, and those of square-planar gold(III) up to 1.9 mm/s off, most of all where the measured one is near zero.", "The gradient at Ni is less sure than the known error says. In our repeats of gradients over 0.3 × 10²¹ V/m² that passed our other checks, our DFT code's and VASP's sizes differed by over a quarter at 17 of 48 sites of Ni, against 4% of the sites of most other elements.", "At Mg, Ni, Zn1 and Zn2, a coarser mesh of k-points may change the gradient by up to a quarter, or by 0.04 × 10²¹ V/m² where it is small.", "Where the asymmetry is near 1, Vzz's sign and axis say little."]}, "run_times": {"this_property": ["Our DFT code, r²SCAN single point with electric field gradients (20 atoms, 648 k-points): 3.0 min on 4 vCPUs (Intel Xeon).", "Our DFT code, r²SCAN single point with electric field gradients on a coarser k-mesh as a check (20 atoms, 288 k-points): 48 s on 4 vCPUs (Intel Xeon).", "Our DFT code, r²SCAN single point (20 atoms, 288 k-points): 40 s on 16 vCPUs (Intel Xeon).", "Together these used 26 vCPU-minutes."]}}